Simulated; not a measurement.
{"formula": "K3Ce3MgS8", "space_group": "R-3m", "property": "magnetic ground state among collinear orders", "method": {"name": "r²SCAN+rVV10", "program": "dft", "known_error": "On compounds of Ce, Yb and the actinides in our tests, it told rightly whether a magnet has a net moment or is an antiferromagnet in 29 of 41, and gave moments to 30 of 43 that have no magnetic order. Its competing phases and elements may have used any of our builds. Put on one zero, their energies agreed within 0.13 meV per atom in nine of ten, but about one magnetic run in fifty ended in another state."}, "notes": ["The moments are spins alone, and a site's is that within a sphere whose radius is about 0.4 of its atom's shortest bond.", "The polarisation is averaged over about 0.1 eV.", "r²SCAN leaves the 4f electron of trivalent Ce at the Fermi level, which can make an insulator a metal. A partly filled 4f shell has several states in r²SCAN, and a calculation can end in one that is up to 0.1 eV per atom above the lowest.", "r²SCAN+rVV10 can give a metal moments that are too large, or that the real one lacks, and can choose the wrong order.", "The moment on Ce is the spin alone, without the orbital moment, which opposes the spin and is usually larger."], "caution": "Some of these results are doubtful; see the notes after them.", "values": {"magnetic_order": "ferromagnetic", "kind_of_order_is_decided_in_this_method": false, "net_moment_μB_per_formula_unit": 1.0, "magnetisation_T": 0.028, "site_moments_μB": {"Ce": 0.39}, "spin_polarisation_at_fermi_level_percent": 100, "whole_band_gap_of_the_insulating_spin_eV": 1.88, "list_of_orders": [{"order": "parallel spins", "energy_meV_per_magnetic_atom": 0}, {"order": "spins opposed in none of the Ce–Ce pairs at 4.04 Å, none at 7.00 Å and all at 7.68 Å", "energy_meV_per_magnetic_atom": 0.0}, {"order": "spins opposed in 2/3 of the Ce–Ce pairs at 4.04 Å, 1/3 at 7.00 Å and 1/3 at 7.68 Å", "energy_meV_per_magnetic_atom": 5.1}, {"order": "spins opposed in 2/3 of the Ce–Ce pairs at 4.04 Å, 2/3 at 7.00 Å and 1/3 at 7.68 Å", "energy_meV_per_magnetic_atom": 5.3}]}, "structure": {"cell": {"a": 8.079, "c": 21.961}, "sites": [["K", "9d", 0.5, 0, 0.5], ["Ce", "9e", 0.5, 0, 0], ["Mg", "3a", 0, 0, 0], ["S", "6c", 0, 0, 0.2636], ["S", "18h", 0.1635, 0.8365, 0.0648]], "relaxed_in": "r²SCAN+rVV10", "starting_structure": "a calculated one from the Alexandria database"}, "ground_state": {"method": "r²SCAN+rVV10", "program": "dft", "energy_above_hull_meV_per_atom": 61}, "notes_on_the_results": {"notes": ["By their coarse meshes of k-points, the list's energies can be several meV off.", "The magnetic order is undecided, since the lowest states are too close to rank with confidence. One of them has opposed spins and no net moment, and the values are for another.", "This is the lowest state found from six collinear starts. The list's distances and energies, per Ce, are from rougher runs with fewer k-points, on the structure relaxed from parallel spins. With the full k-points, and relaxed only where that promised a gain, the best other state lies within 0.1 meV per Ce of it. The list leaves out further states, from +5.3 up.", "The ground state's Fermi level lies less than 0.1 eV above a gap of about 1.1 eV, with 1 electron between them for every 15 atoms, and less than 0.1 eV below a gap of about 0.4 eV, with 2 holes between them for every 15 atoms. It is a half-metal, with its gap in the minority spin."]}}